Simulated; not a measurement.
{"formula": "Li16Nb2ON8", "space_group": "R-3", "property": "electric field gradients and quadrupole couplings", "method": {"name": "r²SCAN", "program": "dft", "known_error": "In our tests on 74 crystals, 83 quadrupole couplings of various elements lay typically 10% from the measured ones, and within 25% four times in five, though small ones can be far off."}, "notes": ["The gradients are for atoms at rest. Vzz is the tensor's principal value of largest size. A coupling is the size of eQVzz/h, for the isotope's tabulated quadrupole moment Q (Stone, IAEA, INDC(NDS)-0833, 2021). A site's number counts its element's sites in the structure's order.", "The remaining notes are on the crystal's structure and ground state.", "The gap in r²SCAN is typically 20 to 30% too narrow, by our tests."], "caution": "Some of these results are doubtful; see the notes after them.", "structure": {"cell": {"a": 5.941, "c": 25.288}, "sites": [["Li", "6c", 0, 0, 0.0776], ["Li", "6c", 0, 0, 0.4173], ["Li", "18f", 0.0071, 0.3665, 0.3096], ["Li", "18f", 0.0231, 0.3879, 0.8084], ["Nb", "6c", 0, 0, 0.2495], ["O", "3a", 0, 0, 0], ["N", "6c", 0, 0, 0.3267], ["N", "18f", 0.001, 0.3123, 0.2246]], "relaxed_in": "r²SCAN", "starting_structure": "a calculated one from the Materials Project"}, "values": {"sites": {"Li1": {"Vzz_1e21_V_per_m2": -0.062, "asymmetry": 0.0, "isotope": "7Li", "quadrupole_coupling_size_MHz": 0.06, "highest_NQR_line_MHz": 0.03}, "Li2": {"Vzz_1e21_V_per_m2": 0.113, "asymmetry": 0.0, "isotope": "7Li", "quadrupole_coupling_size_MHz": 0.109, "highest_NQR_line_MHz": 0.055}, "Li3": {"Vzz_1e21_V_per_m2": -0.135, "asymmetry": 0.76, "isotope": "7Li", "quadrupole_coupling_size_MHz": 0.13, "highest_NQR_line_MHz": 0.071}, "Li4": {"Vzz_1e21_V_per_m2": 0.159, "asymmetry": 0.91, "isotope": "7Li", "quadrupole_coupling_size_MHz": 0.154, "highest_NQR_line_MHz": 0.087}, "Nb": {"Vzz_1e21_V_per_m2": 1.05, "asymmetry": 0.0, "Vzz_axis": "along c (towards a neighbouring N)", "isotope": "93Nb", "quadrupole_coupling_size_MHz": 8.1, "highest_NQR_line_MHz": 1.35}, "O": {"Vzz_1e21_V_per_m2": -0.83, "asymmetry": 0.0, "isotope": "17O", "quadrupole_coupling_size_MHz": 0.515, "highest_NQR_line_MHz": 0.155}, "N1": {"Vzz_1e21_V_per_m2": -1.29, "asymmetry": 0.0, "isotope": "14N", "quadrupole_coupling_size_MHz": 0.638, "highest_NQR_line_MHz": 0.479}, "N2": {"Vzz_1e21_V_per_m2": -1.99, "asymmetry": 0.36, "isotope": "14N", "quadrupole_coupling_size_MHz": 0.982, "highest_NQR_line_MHz": 0.824}}}, "ground_state": {"method": "r²SCAN", "program": "dft", "energy_above_hull_meV_per_atom": 0, "magnetic_order": "none"}, "notes_on_the_results": {"notes": ["By Löwdin's projections, Nb's d orbitals hold 3.77 electrons, and dxy + dx²−y² − (dxz + dyz)/2 − dz² is 0.00, with z along the axis of Vzz. These counts move charge from anions to cations, so they compare only between sites with like neighbours, and to about 0.03 electron. A positive imbalance makes Vzz more positive, but uneven p orbitals, which aren't counted, often outweigh it.", "Where the asymmetry is near 1, Vzz's sign and axis say little."]}, "run_times": {"this_property": ["r²SCAN single point with electric field gradients (27 atoms, 196 k-points): 5 s on 16 vCPUs (AMD EPYC).", "r²SCAN single point (27 atoms, 196 k-points): 7 s on 16 vCPUs (AMD EPYC).", "Together these used 3.2 vCPU-minutes."]}}